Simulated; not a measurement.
{"material": "amorphous SiO₂/largely crystalline HfO₂ with an oxide layer of 75% P and 25% Zr", "family": "dipole layers between amorphous silica and largely crystalline hafnia", "design": {"dopant": "Zr", "codopant": "P", "share": 75}, "added_cations_1e14_per_cm2": {"P": 5.44, "Zr": 1.81}, "method": "Learned potentials made this structure. NEP89 quenched the two films, and PET-MAD relaxed them, and then, with every mass set to 25 u, melted the middle of the stack at 5000 K, held it at 3200 K for 4.5 ps, cooled it to 1400 K in 9 ps and then to 100 K, and relaxed it. r²SCAN at 500 eV (PAW, Γ point, dipole correction) then relaxed it for up to 12 steps, towards 0.12 eV/Å. Atoms tagged 0 stayed where the potentials put them, and those tagged 2 moved as one body. The undoped stacks' and crystalline oxides' values were calculated beforehand in the DFT code, with the same PAW files. A threshold shift is the vacuum step of a blank, which is the same stack with a layer of HfO₂, less this stack's. In trials with P alone, no chain of bonds joined the silica to the hafnia in 3 of 16 cells. The shift of such a cell is that of two separate faces with the oxide between them, and not of a bonded gate stack.", "check_against_measurements": "This method missed its check: for six elements, differences between mean shifts were 0.32 V off, where 0.25 was allowed and predicting no change gives 0.44. That supports a large change's direction, and not its size. The other quantities are unchecked. No measured shift was compared for P. No measured shift was compared for Zr.", "limits": "There is no silicon channel, gate metal or fixed charge, and the layer was put at the interface by hand. The potentials have no explicit long-range electrostatics. PET-MAD's energies favour large dipoles more than r²SCAN's do, so it probably exaggerates differences between layers. The slab's free faces can set its gap. The melt's height is fixed by an assumed volume for each oxide, which the added thickness mostly repeats.", "note": "This is one small glass. Its step scatters from glass to glass by 0.6 to 1.2 V, depending on the layer, so only the mean of many is a prediction. A state's shares are as the DFT code divides it among the atoms, and another division would give other shares.", "zero_of_the_shifts": "The blank only adds HfO₂ to HfO₂, which should shift nothing, yet its vacuum step lies 0.26 ± 0.05 V from that of the stack with no layer, for an unknown cause. So the zero of these shifts is unsure by about that much, and those from the blank were mostly more negative than the measured ones.", "threshold_shift_of_all_cells_V": {"mean": -0.471, "standard_error": 0.108, "cells": 128, "mean_from_the_stack_with_no_layer": -0.206}, "r2SCAN": {"vacuum_step_hafnia_less_silica_eV": -1.198, "slab_gap_eV": 3.822, "highest_filled_state_shares": {"O": 0.96, "Si": 0.02, "Hf": 0.0, "Zr": 0.02, "P": 0.0}, "lowest_empty_state_shares": {"O": 0.33, "Si": 0.0, "Hf": 0.31, "Zr": 0.34, "P": 0.01}, "threshold_shift_V": -0.171, "largest_force_left_eV_per_angstrom": 0.546, "dopants": {"P": {"effective_coordination_number": 3.86, "oxygen_bond_angstrom": 1.532, "share_of_its_oxygens_on_Si": 0.15, "share_of_its_oxygens_on_Hf": 0.35}, "Zr": {"effective_coordination_number": 5.22, "oxygen_bond_angstrom": 2.093, "share_of_its_oxygens_on_Si": 0.42, "share_of_its_oxygens_on_Hf": 0.25}}, "Si_O_Si_bridges": 44, "oxygens_on_one_Si": 8, "O_O_bonds": 0}, "structure_from_the_learned_potentials": {"cell_angstrom": [10.5, 10.5, 30.0], "elements": "O O Si O O O O Si Si O O Si O O O Si O O Si Si Si O O Si O O O Si O O Si Si O O O O O Si Si O O O Si Si O O Si O O Si O O O O O O O O O Si O Si Si O O O O Si Si O O Si Hf O O O Hf Hf O O O Hf O Hf O Hf Hf O O Hf Hf O O O O Hf O O O O Hf Hf O Hf Hf O O O O O O O O O Hf Hf Hf Hf O O O O O Hf O O Hf O O O O Hf O O O Hf Hf O O O Hf O O O O O O O O O O O Zr O O P O P Zr O O O O P P P O O O P O", "tags": "100010111010110001101101111100110011101101010001000101011110010100001000112212121111212222222122211212122112112211121222122111111112122211221221111111111111111111111111111", "positions_angstrom": [[9.764, 1.733, 11.197], [0.514, 7.755, 8.072], [7.578, 5.099, 6.111], [5.448, 2.96, 7.465], [0.02, 9.787, 10.474], [6.96, 9.418, 5.894], [0.63, 5.835, 11.878], [8.449, 1.186, 11.93], [2.684, 0.497, 9.554], [1.35, 4.02, 5.526], [0.928, 9.338, 12.759], [0.034, 3.964, 6.511], [1.343, 1.432, 9.621], [3.461, 9.202, 13.36], [3.249, 5.728, 5.757], [6.077, 6.374, 8.364], [7.47, 6.648, 5.537], [9.777, 6.271, 9.708], [10.407, 0.837, 10.003], [3.808, 7.034, 6.521], [4.36, 4.02, 11.479], [5.85, 4.494, 11.901], [5.039, 7.69, 5.692], [4.031, 2.409, 14.111], [0.32, 3.246, 13.774], [7.217, 1.174, 10.891], [9.356, 7.754, 11.922], [6.745, 5.745, 11.432], [6.71, 7.757, 7.798], [0.316, 5.029, 7.702], [6.768, 10.404, 9.796], [2.453, 9.187, 12.125], [4.504, 6.445, 7.895], [2.979, 3.756, 7.598], [4.07, 2.8, 12.541], [2.825, 10.382, 11.066], [1.693, 9.277, 17.556], [4.164, 3.02, 8.422], [9.66, 6.253, 11.312], [8.776, 10.13, 12.456], [4.05, 3.232, 5.274], [1.904, 6.0, 9.581], [5.555, 2.891, 5.859], [10.06, 9.209, 11.912], [9.461, 0.794, 8.705], [3.743, 1.508, 8.83], [9.966, 0.881, 7.175], [7.822, 9.258, 10.198], [0.534, 10.145, 6.863], [2.902, 4.169, 6.006], [2.411, 9.718, 8.602], [6.278, 6.157, 9.93], [6.595, 4.036, 5.346], [7.224, 4.13, 16.185], [0.008, 2.388, 6.899], [4.328, 0.893, 14.473], [6.404, 7.038, 12.318], [3.227, 5.159, 11.726], [2.506, 7.712, 11.447], [0.559, 6.25, 8.713], [9.084, 4.483, 5.945], [4.554, 9.773, 14.412], [1.488, 8.949, 7.516], [4.401, 3.69, 9.892], [8.576, 0.774, 6.365], [6.12, 1.372, 5.684], [6.996, 5.216, 7.646], [7.029, 0.372, 6.62], [2.089, 6.171, 11.194], [2.605, 8.134, 6.63], [6.599, 0.377, 8.244], [6.583, 7.89, 6.173], [4.074, 0.383, 20.485], [8.534, 5.233, 18.578], [6.433, 5.722, 24.718], [1.514, 0.474, 22.912], [4.418, 3.98, 20.653], [2.625, 9.22, 23.194], [9.813, 9.688, 17.021], [9.291, 3.972, 22.714], [7.778, 0.253, 19.246], [1.743, 5.575, 19.361], [5.329, 0.406, 18.747], [9.306, 3.976, 20.291], [3.991, 2.224, 24.682], [3.173, 7.945, 17.14], [0.038, 0.47, 24.299], [4.044, 0.474, 22.718], [9.239, 2.223, 24.673], [2.628, 2.223, 23.203], [7.875, 5.721, 23.19], [9.238, 5.726, 24.669], [6.434, 9.216, 24.718], [2.968, 3.914, 19.209], [1.182, 2.222, 24.726], [5.29, 0.468, 24.303], [4.041, 3.97, 22.719], [0.056, 2.272, 20.679], [0.385, 3.958, 18.78], [6.76, 3.969, 22.911], [4.055, 7.601, 20.609], [5.288, 7.468, 24.296], [5.391, 9.116, 20.508], [5.289, 3.969, 24.304], [7.877, 2.22, 23.196], [8.628, 0.061, 15.04], [7.685, 7.733, 19.323], [1.511, 3.971, 22.913], [8.017, 5.686, 20.994], [5.203, 7.484, 18.3], [9.288, 7.47, 22.707], [6.761, 0.47, 22.909], [0.091, 5.782, 20.512], [2.711, 7.377, 19.105], [1.691, 2.275, 19.477], [0.036, 3.971, 24.302], [6.424, 9.238, 18.689], [2.625, 5.723, 23.196], [1.181, 5.724, 24.72], [9.293, 0.475, 22.711], [8.005, 2.296, 21.004], [4.039, 7.469, 22.712], [6.434, 2.218, 24.722], [6.616, 2.009, 19.144], [2.792, 0.773, 19.029], [2.843, 5.676, 21.066], [9.223, 0.647, 20.58], [5.296, 2.092, 20.697], [5.308, 5.944, 20.691], [2.893, 9.249, 21.121], [2.826, 2.243, 21.124], [0.036, 7.471, 24.294], [8.767, 9.245, 21.148], [1.508, 7.472, 22.902], [3.991, 9.219, 24.669], [7.875, 9.22, 23.188], [6.696, 5.949, 19.222], [8.207, 1.918, 13.383], [6.759, 7.47, 22.901], [1.183, 9.218, 24.718], [9.247, 7.377, 20.558], [9.24, 9.222, 24.664], [3.989, 5.724, 24.674], [8.938, 8.101, 15.187], [6.018, 9.575, 13.744], [5.507, 9.786, 10.652], [2.332, 5.823, 17.247], [5.615, 2.533, 17.316], [7.345, 9.328, 16.817], [9.126, 2.388, 15.727], [4.258, 9.05, 15.857], [1.778, 5.029, 14.863], [9.392, 3.965, 17.153], [10.444, 8.167, 18.991], [10.438, 5.796, 16.431], [1.375, 6.017, 16.014], [1.859, 7.402, 15.582], [1.242, 3.467, 14.882], [6.774, 8.905, 12.002], [2.585, 2.692, 14.752], [0.821, 3.279, 16.342], [8.584, 2.746, 18.582], [0.202, 0.169, 19.097], [8.63, 9.25, 16.02], [8.258, 1.546, 14.888], [0.328, 9.415, 18.209], [6.791, 1.708, 15.363], [6.066, 4.032, 19.338], [8.329, 5.382, 11.623], [6.174, 3.061, 16.038], [5.082, 3.394, 14.975]]}, "structure_after_r2SCAN": {"cell_angstrom": [10.5, 10.5, 30.0], "elements": "O O Si O O O O Si Si O O Si O O O Si O O Si Si Si O O Si O O O Si O O Si Si O O O O O Si Si O O O Si Si O O Si O O Si O O O O O O O O O Si O Si Si O O O O Si Si O O Si Hf O O O Hf Hf O O O Hf O Hf O Hf Hf O O Hf Hf O O O O Hf O O O O Hf Hf O Hf Hf O O O O O O O O O Hf Hf Hf Hf O O O O O Hf O O Hf O O O O Hf O O O Hf Hf O O O Hf O O O O O O O O O O O Zr O O P O P Zr O O O O P P P O O O P O", "tags": "100010111010110001101101111100110011101101010001000101011110010100001000112212121111212222222122211212122112112211121222122111111112122211221221111111111111111111111111111", "positions_angstrom": [[9.802, 1.907, 11.09], [0.514, 7.755, 8.072], [7.578, 5.099, 6.111], [5.448, 2.96, 7.465], [0.067, 9.909, 10.474], [6.96, 9.418, 5.894], [0.647, 6.0, 11.892], [8.456, 1.383, 11.787], [2.661, 0.532, 9.511], [1.35, 4.02, 5.526], [0.909, 9.512, 12.776], [0.034, 3.964, 6.511], [1.35, 1.505, 9.497], [3.455, 9.373, 13.28], [3.249, 5.728, 5.757], [6.077, 6.374, 8.364], [7.47, 6.648, 5.537], [9.784, 6.297, 9.722], [10.435, 0.939, 9.956], [3.808, 7.034, 6.521], [4.324, 4.215, 11.372], [5.84, 4.558, 11.844], [5.039, 7.69, 5.692], [3.88, 2.733, 13.9], [0.42, 3.38, 13.748], [7.251, 1.303, 10.74], [9.365, 7.91, 11.897], [6.736, 5.847, 11.451], [6.71, 7.757, 7.798], [0.316, 5.029, 7.702], [6.775, 10.438, 9.813], [2.407, 9.348, 12.089], [4.504, 6.445, 7.895], [2.979, 3.756, 7.598], [3.761, 3.021, 12.328], [2.797, 10.532, 11.046], [1.232, 9.736, 16.958], [4.164, 3.02, 8.422], [9.662, 6.384, 11.323], [8.825, 10.377, 12.41], [4.05, 3.232, 5.274], [1.905, 6.041, 9.572], [5.555, 2.891, 5.859], [10.058, 9.377, 11.907], [9.461, 0.794, 8.705], [3.743, 1.508, 8.83], [9.966, 0.881, 7.175], [7.858, 9.318, 10.236], [0.534, 10.145, 6.863], [2.902, 4.169, 6.006], [2.411, 9.718, 8.602], [6.301, 6.217, 9.933], [6.595, 4.036, 5.346], [7.035, 4.744, 15.638], [0.008, 2.388, 6.899], [4.263, 1.243, 14.201], [6.365, 7.13, 12.337], [3.33, 5.463, 11.659], [2.422, 7.907, 11.356], [0.559, 6.25, 8.713], [9.084, 4.483, 5.945], [4.507, 10.149, 14.225], [1.488, 8.949, 7.516], [4.384, 3.808, 9.818], [8.576, 0.774, 6.365], [6.12, 1.372, 5.684], [6.996, 5.216, 7.646], [7.029, 0.372, 6.62], [2.083, 6.346, 11.16], [2.605, 8.134, 6.63], [6.599, 0.377, 8.244], [6.583, 7.89, 6.173], [3.537, 1.189, 19.964], [8.085, 5.987, 18.099], [5.965, 6.508, 24.226], [1.046, 1.26, 22.42], [3.949, 4.758, 20.176], [2.157, 10.007, 22.702], [9.384, 9.324, 16.496], [8.823, 4.759, 22.222], [7.283, 0.992, 18.767], [1.193, 6.495, 19.008], [4.839, 1.18, 18.268], [8.856, 4.737, 19.855], [3.523, 3.01, 24.191], [2.831, 8.477, 16.703], [-0.429, 1.257, 23.808], [3.576, 1.261, 22.226], [8.772, 3.01, 24.182], [2.16, 3.01, 22.711], [7.407, 6.508, 22.699], [8.77, 6.513, 24.178], [5.967, 10.003, 24.227], [2.533, 4.839, 18.734], [0.714, 3.008, 24.235], [4.822, 1.255, 23.812], [3.574, 4.757, 22.227], [-0.348, 2.93, 19.951], [-0.095, 4.895, 18.36], [6.293, 4.756, 22.42], [3.67, 8.379, 20.169], [4.82, 8.255, 23.805], [4.952, 9.903, 20.004], [4.821, 4.756, 23.812], [7.409, 3.007, 22.704], [8.657, 0.624, 14.982], [7.261, 8.512, 18.863], [1.044, 4.758, 22.421], [7.545, 6.445, 20.519], [4.84, 8.113, 17.89], [8.821, 8.257, 22.215], [6.293, 1.257, 22.417], [-0.404, 6.463, 20.261], [2.391, 8.154, 18.641], [1.306, 3.191, 18.794], [-0.432, 4.758, 23.81], [5.942, 9.993, 18.183], [2.157, 6.51, 22.705], [0.713, 6.511, 24.229], [8.825, 1.262, 22.22], [7.593, 3.039, 20.513], [3.571, 8.256, 22.221], [5.966, 3.004, 24.231], [6.168, 2.763, 18.733], [2.212, 1.528, 18.506], [2.369, 6.52, 20.622], [8.807, 1.351, 20.017], [4.83, 2.858, 20.239], [4.869, 6.697, 20.276], [2.441, 10.026, 20.625], [2.368, 3.065, 20.565], [-0.432, 8.258, 23.802], [8.372, 9.995, 20.646], [1.04, 8.258, 22.41], [3.523, 10.006, 24.177], [7.407, 10.007, 22.697], [6.232, 6.71, 18.777], [8.141, 2.262, 13.134], [6.291, 8.257, 22.41], [0.715, 10.005, 24.227], [8.784, 8.097, 20.114], [8.772, 10.009, 24.172], [3.522, 6.511, 24.182], [8.206, 8.677, 14.405], [5.971, 9.936, 13.62], [5.568, 9.855, 10.744], [1.826, 6.538, 16.924], [5.356, 3.268, 16.848], [6.954, 9.879, 16.34], [8.978, 3.055, 15.412], [4.15, 9.619, 15.729], [1.771, 5.291, 14.73], [9.02, 4.701, 16.765], [10.273, 8.42, 18.586], [10.172, 6.267, 15.665], [1.16, 6.479, 15.52], [1.758, 7.764, 14.956], [1.246, 3.733, 14.903], [6.902, 8.983, 12.107], [2.621, 3.001, 14.878], [0.749, 3.652, 16.358], [8.161, 3.48, 18.107], [-0.508, 0.409, 18.426], [8.181, 9.646, 15.509], [8.19, 2.059, 14.663], [-0.11, 9.672, 17.666], [6.712, 2.209, 15.131], [5.606, 4.795, 18.871], [8.329, 5.528, 11.677], [6.034, 3.63, 15.577], [5.007, 3.827, 14.445]]}, "run_times": ["melt and quench of 2 cells with the learned potential PET-MAD, 64 runs (171 atoms): 2,041 to 5,690 s each on 4 vCPUs (AMD EPYC, Intel Xeon).", "r²SCAN relaxation, 128 runs (171 atoms): 149 to 889 s each on 16 vCPUs (AMD EPYC, Intel Xeon).", "HSE06 single point, 4 runs (171 atoms): 454 to 640 s each on 16 vCPUs (AMD EPYC, Intel Xeon)."]}